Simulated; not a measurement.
{"series": "The Σ9 (111)/(-1-15)[1-10] asymmetric tilt boundary in bcc crystals", "what_changes": "the crystal", "about": "These values are gathered from the members' own records, and the series may have further members that aren't given here. A pair of members is compared in the methods that have both. The methods disagree on it if two put it in opposite orders, each by more than any stated margin, and it's otherwise too close to tell if one is within that margin. Signs are counted likewise. A percentage is null where the mean size is within the margin. Agreement between methods doesn't show that they're right.", "quantities": [{"quantity": "the boundary's energy, in J/m²", "methods_and_checks": ["DFT at 0 K in the DFT code, on the lowest form that a search with potentials found, but for any that was set aside. r²SCAN relaxed it, and PBEsol and RPBE are single points, scaled to their own bulk volumes. The parted faces keep the boundary's repeat, with no larger reconstruction, and may keep part of the boundary. This sort missed its lab check, of clean boundaries in metals. The median of three of our higher-energy boundaries stood for a polycrystal. The energies were measured hot, and ours are at 0 K. Works of separation are unchecked."], "members": [{"member": "Mo", "r²SCAN": 2.262, "PBEsol": 2.226, "RPBE": 2.027}, {"member": "Nb", "note": "The grains are distorted even in their middles (an atom's neighbours lie up to 0.14 Å from their places), so the two boundaries interact. ", "r²SCAN": 1.306, "PBEsol": 1.389, "RPBE": 1.246}, {"member": "Ta", "note": "The grains are distorted even in their middles (an atom's neighbours lie up to 0.21 Å from their places), so the two boundaries interact. ", "r²SCAN": 1.401, "PBEsol": 1.456, "RPBE": 1.293}, {"member": "W", "r²SCAN": 2.903, "PBEsol": 2.806, "RPBE": 2.585}], "agreement": {"margin": 0.02, "all methods": {"on_each_member's_sign": {"agree": 4, "disagree": 0}, "on_each_pair's_order": {"agree": 6, "disagree": 0}}, "PBEsol against r²SCAN": {"on_each_member's_sign": {"agree": 4, "disagree": 0}, "on_each_pair's_order": {"agree": 6, "disagree": 0}, "mean_difference": 0.00125, "mean_absolute_difference_as_percent_of_the_mean_size": 3.4, "mean_absolute_difference_in_changes_between_members_as_percent_of_their_mean_size": 11.2}, "RPBE against r²SCAN": {"on_each_member's_sign": {"agree": 4, "disagree": 0}, "on_each_pair's_order": {"agree": 6, "disagree": 0}, "mean_difference": -0.18, "mean_absolute_difference_as_percent_of_the_mean_size": 9.2, "mean_absolute_difference_in_changes_between_members_as_percent_of_their_mean_size": 15.9}}}, {"quantity": "the work of separation, in J/m²", "methods_and_checks": ["DFT at 0 K in the DFT code, on the lowest form that a search with potentials found, but for any that was set aside. r²SCAN relaxed it, and PBEsol and RPBE are single points, scaled to their own bulk volumes. The parted faces keep the boundary's repeat, with no larger reconstruction, and may keep part of the boundary. This sort missed its lab check, of clean boundaries in metals. The median of three of our higher-energy boundaries stood for a polycrystal. The energies were measured hot, and ours are at 0 K. Works of separation are unchecked."], "members": [{"member": "Mo", "r²SCAN": 4.34, "PBEsol": 4.63, "RPBE": 3.73}, {"member": "Nb", "note": "The grains are distorted even in their middles (an atom's neighbours lie up to 0.14 Å from their places), so the two boundaries interact. ", "r²SCAN": 3.75, "PBEsol": 3.95, "RPBE": 3.2}, {"member": "Ta", "note": "The grains are distorted even in their middles (an atom's neighbours lie up to 0.21 Å from their places), so the two boundaries interact. ", "r²SCAN": 4.42, "PBEsol": 4.5, "RPBE": 3.78}, {"member": "W", "r²SCAN": 5.07, "PBEsol": 5.25, "RPBE": 4.39}], "agreement": {"margin": 0.04, "all methods": {"on_each_member's_sign": {"agree": 4, "disagree": 0}, "on_each_pair's_order": {"agree": 5, "disagree": 1}}, "PBEsol against r²SCAN": {"on_each_member's_sign": {"agree": 4, "disagree": 0}, "on_each_pair's_order": {"agree": 5, "disagree": 1}, "mean_difference": 0.188, "mean_absolute_difference_as_percent_of_the_mean_size": 4.3, "mean_absolute_difference_in_changes_between_members_as_percent_of_their_mean_size": 16.1}, "RPBE against r²SCAN": {"on_each_member's_sign": {"agree": 4, "disagree": 0}, "on_each_pair's_order": {"agree": 6, "disagree": 0}, "mean_difference": -0.62, "mean_absolute_difference_as_percent_of_the_mean_size": 14.1, "mean_absolute_difference_in_changes_between_members_as_percent_of_their_mean_size": 10.4}}}, {"quantity": "the excess volume, in Å³/Å²", "methods_and_checks": ["DFT at 0 K in the DFT code, on the lowest form that a search with potentials found, but for any that was set aside. r²SCAN relaxed it, and PBEsol and RPBE are single points, scaled to their own bulk volumes. The parted faces keep the boundary's repeat, with no larger reconstruction, and may keep part of the boundary. This sort missed its lab check, of clean boundaries in metals. The median of three of our higher-energy boundaries stood for a polycrystal. The energies were measured hot, and ours are at 0 K. Works of separation are unchecked."], "members": [{"member": "Mo", "r²SCAN": 0.27}, {"member": "Nb", "note": "The grains are distorted even in their middles (an atom's neighbours lie up to 0.14 Å from their places), so the two boundaries interact. ", "r²SCAN": 0.18}, {"member": "Ta", "note": "The grains are distorted even in their middles (an atom's neighbours lie up to 0.21 Å from their places), so the two boundaries interact. ", "r²SCAN": 0.21}, {"member": "W", "r²SCAN": 0.33}]}]}